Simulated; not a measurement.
{"formula": "CoTe2O5", "space_group": "Pbcn", "property": "orbital make-up of the electronic states", "method": {"name": "r²SCAN+U (U = 2.3 eV on Co), with Löwdin's projections of the states", "program": "our DFT code", "known_error": "In our tests on eleven compounds of Cr to Ni, VASP's U, which acts on other orbitals than our DFT code's, gave the d states 1 to 9 points more of the valence edge, in one made the lowest empty state another band's, and moved the d states' centre up by up to 0.4 eV and the anion's p down by up to 0.6 in the five where those were compared, while another choice of orbitals often changes a share by 10 to 60% of itself."}, "notes": ["Our DFT code projects the states on free atoms' orbitals, made orthogonal by Löwdin's method, and our own script averages over energy, so counts and shares are approximate.", "A shell's centre is the mean energy of the middle 80% of its filled states, over all its element's atoms, and its marks are the means around their 10% and 90% points. Its count includes its share of the bonds, so a formally empty shell has one too.", "What a shell has below the lowest energy that is counted, as in the 2s bands of N, O and F, is left out, so its count can be short.", "Energies are from the valence-band top, and states are counted down to −12 eV, or −17 for Te 5s. A shell may have gaps between its marks, so its centre is a mean and needn't be a level. Weight in a distant band can pull a mark far out, and the centre too.", "The U lowers the filled states of the shell that it acts on and raises the empty ones, so these figures depend on its size.", "The shares of the highest filled and the lowest empty state are means over any states that are degenerate with them. Those within 0.3 eV can differ, since a flatter band nearby can outweigh that state.", "The rest of the states lies in shells that aren't named, such as most elements' outer s, or in no orbital, as between the atoms. Most metals' empty p shells aren't projected on, so their neighbours' counts and shares take in part of that weight.", "These states are calculated without spin–orbit coupling, which would split Te 5p.", "The remaining notes are on the crystal's structure and ground state.", "In our tests on oxides, the gap in r²SCAN with a U missed measured ones by 0.5 eV on average, and was about as often too wide as too narrow.", "r²SCAN+U can choose the wrong magnetic order, or give one to a crystal that really has none."], "caution": "The crystal's structure or ground state is in some doubt; see the notes after the results.", "values": {"filled_shells": {"Co 3d": {"electrons_per_atom": 7.2, "centre_eV": -2.87, "lower_mark_eV": -5.5, "upper_mark_eV": -0.7}, "Te 5s": {"electrons_per_atom": 1.4, "centre_eV": -8.9, "lower_mark_eV": -11.6, "upper_mark_eV": -1.7}, "Te 5p": {"electrons_per_atom": 1.9, "centre_eV": -5.18, "lower_mark_eV": -7.5, "upper_mark_eV": -1.7}, "O 2p": {"electrons_per_atom": 5.1, "centre_eV": -3.73, "lower_mark_eV": -7.2, "upper_mark_eV": -1.6}}, "shares_within_0.3_eV_of_the_valence_band_top_percent": {"O 2p": 51, "Co 3d": 17, "Te 5s": 16, "Te 5p": 13, "the rest": 3}, "shares_within_0.3_eV_of_the_conduction_band_bottom_percent": {"Te 5p": 60, "O 2p": 17, "Co 3d": 6, "the rest": 17}, "shares_of_the_highest_filled_state_percent": {"O 2p": 54, "Te 5s": 18, "Co 3d": 13, "Te 5p": 12, "the rest": 3}, "shares_of_the_lowest_empty_state_percent": {"Te 5p": 62, "O 2p": 17, "Co 3d": 5, "the rest": 16}}, "structure": {"cell": {"a": 7.347, "b": 10.709, "c": 5.977}, "sites": [["Co", "4c", 0, 0.0613, 0.25], ["Te", "8d", 0.1338, 0.3467, 0.4899], ["O", "4c", 0, 0.4403, 0.25], ["O", "8d", 0.152, 0.0628, 0.9494], ["O", "8d", 0.1899, 0.2089, 0.3077]], "relaxed_in": "r²SCAN+U (U = 2.3 eV on Co)", "starting_structure": "a calculated one from the Materials Project"}, "ground_state": {"method": "r²SCAN+U", "program": "our DFT code", "energy_above_hull_meV_per_atom": 25, "magnetic_order": "antiferromagnetic"}, "notes_on_the_results": {"notes": ["The remaining notes are on the crystal's structure and ground state.", "Another structure of this formula, one from the Materials Project in space group Pnma, lies 10 meV per atom below the crystal.", "The electrons with a U may settle in several states, and this is the lowest that a search found in this cell."]}, "run_times": {"this_property": ["Our DFT code, r²SCAN+U single point with density of states (32 atoms, 60 k-points, 480-point k-mesh for the density of states, spin-polarised): 9.0 min on 16 vCPUs (AMD EPYC)."]}}